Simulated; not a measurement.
{"step": "Si• + H₂ → Si–H + H", "site": "a dangling bond on Si, backed by one Ge, one O and one Si", "place": "0.7 Å into the Si₀.₅Ge₀.₅ from interface 2, strained Si₀.₅Ge₀.₅(001) under SiO₂", "stack": "SiO₂ on strained Si₀.₅Ge₀.₅(001)", "series": ["a molecule that passivates one dangling bond and frees an H atom (at H111, a dangling bond on Si, backed by one Ge, one O and one Si) in a stack of SiO₂ on strained Si₀.₅Ge₀.₅(001), by the molecule", "the step X• + H₂ → X–H + H (X is the site's own atom), at the dangling bonds in a stack of SiO₂ on strained Si₀.₅Ge₀.₅(001)", "X• + H₂ → X–H + H (X is the site's own atom), at the dangling bond that H111 leaves in a stack of SiO₂ on Si(001) (model 3), and in stacks of the same bonding, by the channel's share of Ge"], "model": "The clean cell has 208 atoms and is 10.9 × 10.9 Å in the plane. It repeats 18 Å of Si₀.₅Ge₀.₅ and 12 Å of amorphous SiO₂, with no vacuum. In the plane the Si₀.₅Ge₀.₅ has r²SCAN's lattice constant of Si (a = 5.444 Å). The alloy is ordered, but its atoms that bond to the film's anions are all Si, and so are those that bear H. Its band edges are those of a 16-atom cell, which in r²SCAN lay within 0.06 eV (about 10% of the gap) of the mean of six random 64-atom ones. The film is one small, fully bonded network of about 2.2 g/cm³, which stands in for the glass. The channel's atoms with one, two and three bonds to O number 2, 5 and 2 at interface 1, and 2, 5 and 0 at interface 2. The cell has the bonds of a model of SiO₂ on Si(001). That is one of 48 networks that were annealed by switching bonds under a model of springs, with six H atoms on chosen sorts of site. The learned potential PET-MAD relaxed the lowest, and r²SCAN chose among eight for a low energy, a clean gap, a small field in the channel and a usual density. The cell was aged until 47 anneals and pushes with PET-MAD proposed nothing that r²SCAN put 0.01 eV lower. r²SCAN then relaxed its atoms and its period. A real interface has many local structures, and this is only one. The disorder of so small a cell leaves a built-in field of about 0.5 V/nm in the film, in HSE06, which shifts its levels with depth.", "method": "Plane-wave PAW DFT in our DFT code, with waves that fade out about a cutoff of 510 eV and end at 561, the one k-point (¼, ¼, ¼) and 0.01 eV of Gaussian smearing. A model of springs sketched routes for this step, with its possible partners and the sides from which they meet. A learned potential followed those, and proposed 2 routes. The meta-GGA r²SCAN took a single point at each one's top, and relaxed the ends of each, with all atoms free in a fixed lattice. It ran a climbing-image nudged elastic band of five inner images on 1 of them. The screened hybrid HSE06 then relaxed that route's ends and band again. The values in the double range-separated hybrid HISS and the long-range corrected hybrid LC-ωPBE are single points on HSE06's structures. The values in r²SCAN+rVV10 and the GGA RPBE are single points on r²SCAN's structures. The periodic images of each stage's fitted dipole are removed by this study's own model of layered dielectrics. Every functional's start, top and end were solved with a search for lower electronic states. This is one step at one site of one model, and another mechanism can be lower. The energies have no vibrations, tunnelling or temperature.", "known_errors": "Against 10 measured activation energies of H₂'s reaction with dangling bonds and of the H's loss, with zero-point terms, HSE06 was 0.35 eV off on average (16% of their size). That missed our marks, but beat predicting no change between like cases. The others' mean misses were: HISS 0.36 eV (17%), r²SCAN 0.39 eV (18%). At the Si and Ge of a channel, its barriers counted from H₂ in the gas were on average 0.33 eV too low (21%), and its energies to free an H atom 0.48 eV too high (18%). Some of the measured barriers count from H₂ dissolved in the oxide, which could move that first error by 0.1 eV (6%) either way. Those are all in Si, SiGe, SiC or SiO₂, and no other material's, passivant's or step's energy was checked. In 162 cases drawn at random, a wider search from another seed found a top over 0.1 eV lower in r²SCAN for 11, by up to 1.05 eV (65% of its barrier). In 124 cases, VASP's r²SCAN barrier on the same structures differed by 0.01 eV on average (0.9%). A site alone was relaxed once from the clean stack's structure, with no search for lower forms. ", "notes": ["In HSE06 and r²SCAN the H that is given off ends bonded to Si12, and not as a free atom.", "In LC-ωPBE, r²SCAN, r²SCAN+rVV10 and RPBE the end has a hole in the stack's own bands, or on atoms further from the site. Its energy then may depend on this thin cell, so no barrier or reaction energy uses it."], "conventions": "The reaction energy is the end's less the start's. Each is this route's own local minimum, with the reactants or the products side by side, and their lowest form can lie well under it. Atoms keep their numbers in the clean stack, but for added ones and the site's own H, which follow those, and z runs across the layers. Each near atom is given in one periodic image, so a bond may cross the cell's edge. An IAO charge is an atom's charge in our DFT code's intrinsic atomic orbitals.", "bonds_in_HSE06": {"broken": ["Si12–Ge20", "H209–H210"], "formed": ["Si1–H209", "Si12–H210"]}, "barrier_eV": {"HSE06": 0.45, "HISS": 0.61, "LC-ωPBE": 0.76, "r²SCAN": 0.4, "r²SCAN+rVV10": 0.4, "RPBE": 0.33}, "reverse_barrier_eV": {"HSE06": 0.6, "HISS": 0.72}, "reaction_energy_eV": {"HSE06": -0.15, "HISS": -0.11}, "eV over the neutral dangling bond alone and H₂ in the gas": {"start": {"HSE06": 0.59, "HISS": 0.56, "LC-ωPBE": 0.57, "r²SCAN": 0.52, "r²SCAN+rVV10": 0.42, "RPBE": 0.85}, "top": {"HSE06": 1.04, "HISS": 1.17, "LC-ωPBE": 1.33, "r²SCAN": 0.92, "r²SCAN+rVV10": 0.82, "RPBE": 1.18}, "end": {"HSE06": 0.44, "HISS": 0.44}}, "eV over the neutral passivated site alone and a free H atom": {"start": {"HSE06": -0.62, "HISS": -0.58, "LC-ωPBE": -0.53, "r²SCAN": -0.8, "r²SCAN+rVV10": -0.87, "RPBE": -0.6}, "top": {"HSE06": -0.17, "HISS": 0.03, "LC-ωPBE": 0.23, "r²SCAN": -0.4, "r²SCAN+rVV10": -0.46, "RPBE": -0.28}, "end": {"HSE06": -0.77, "HISS": -0.69}}, "reaction_energy_between_the_separated_parts_eV": {"HSE06": 1.21, "HISS": 1.14, "LC-ωPBE": 1.1, "r²SCAN": 1.32, "r²SCAN+rVV10": 1.29, "RPBE": 1.46}, "agreement_of_the_functionals": {"spread_of_the_barrier": "0.43 eV, or 96% of HSE06's barrier", "all_give_the_reaction_energy_one_sign": true}, "paths": {"HSE06": {"distance_along_it_angstrom": [0.0, 0.48, 1.01, 1.59, 2.06, 2.59, 3.18], "uncorrected_energy_eV": [0.0, 0.03, 0.18, 0.45, 0.08, -0.09, -0.15], "lengths_angstrom": {"Si1–H209": [2.51, 2.34, 2.08, 1.67, 1.47, 1.46, 1.46], "Si12–Ge20": [2.42, 2.42, 2.43, 2.54, 2.69, 2.81, 2.96], "Si12–H210": [2.48, 2.43, 2.31, 1.91, 1.57, 1.53, 1.52], "H209–H210": [0.75, 0.75, 0.78, 1.03, 1.65, 2.08, 2.35]}}, "r²SCAN": {"distance_along_it_angstrom": [0.0, 0.57, 1.01, 1.59, 2.1, 2.62, 3.19], "uncorrected_energy_eV": [0.0, 0.04, 0.16, 0.4, 0.03, -0.12, -0.17], "lengths_angstrom": {"Si1–H209": [2.53, 2.29, 2.09, 1.69, 1.47, 1.46, 1.46], "Si12–Ge20": [2.42, 2.42, 2.44, 2.55, 2.71, 2.82, 2.89], "Si12–H210": [2.55, 2.48, 2.32, 1.91, 1.56, 1.54, 1.53], "H209–H210": [0.75, 0.76, 0.78, 1.01, 1.67, 2.09, 2.36]}}}, "hydrogen's_vibrations_in_r²SCAN": {"moving_atoms_with_all_others_held": ["H209", "H210"], "harmonic_modes_per_cm": {"start": [295, 361, 449, 481, 694, 4245], "top": ["917i", 659, 778, 853, 967, 1277], "end": [552, 624, 650, 783, 1909, 2327], "H₂ in the gas": [4437]}, "zero_point_energy_to_add_eV": {"barrier": {"H": -0.123, "D": -0.087}, "top_over_H₂_in_the_gas": {"H": 0.01, "D": 0.0}, "reverse_barrier": {"H": -0.143, "D": -0.101}, "reaction_energy": {"H": 0.02, "D": 0.014}}}, "rates": {"about": "Estimates as (kT/h) exp(−barrier/kT), with any zero-point term above, and with no entropy or tunnelling. They are for atoms that already lie as at that end, so the supply of a reactant isn't in them. A barrier under 0.15 eV has none, nor has a path with no top between its ends, or an end that is held or that lies over a dip. The isotope ratio is from the harmonic partition functions of the modes above. An error of 0.1 eV is a factor of 18 at 125 °C, and of 6 at 400 °C.", "forward at 125 °C": {"log10_per_second": {"HSE06": 8.8, "HISS": 6.8, "LC-ωPBE": 4.9, "r²SCAN": 9.4, "r²SCAN+rVV10": 9.4, "RPBE": 10.3}, "spread_in_decades": 5.4, "rate_over_that_with_D_for_every_moving_H": 4.6}, "forward at 400 °C": {"log10_per_second": {"HSE06": 10.7, "HISS": 9.5, "LC-ωPBE": 8.4, "r²SCAN": 11.1, "r²SCAN+rVV10": 11.1, "RPBE": 11.6}, "spread_in_decades": 3.2, "rate_over_that_with_D_for_every_moving_H": 2.8}, "reverse at 125 °C": {"log10_per_second": {"HSE06": 7.1, "HISS": 5.6}, "spread_in_decades": 1.5, "rate_over_that_with_D_for_every_moving_H": 3.8}, "reverse at 400 °C": {"log10_per_second": {"HSE06": 9.7, "HISS": 8.8}, "spread_in_decades": 0.9, "rate_over_that_with_D_for_every_moving_H": 2.3}}, "electrons_in_HSE06": {"gap of Si₀.₅Ge₀.₅, eV": 0.74, "start": {"iao_charges": {"H209": 0.03, "H210": -0.03, "Si1": 0.56}, "hirshfeld_spins": {"Si1": 0.51}, "localised orbitals over the valence edge of Si₀.₅Ge₀.₅": [{"eV": -0.36, "spin": "up", "filling": 1.0, "largest_shares": {"Si1": 0.35, "Ge9": 0.07, "Si10": 0.07, "O154": 0.06}}]}, "top": {"iao_charges": {"H209": -0.06, "H210": -0.04, "Si1": 0.69}, "hirshfeld_spins": {"Si1": 0.19, "H210": 0.15, "Ge20": 0.09, "Si12": 0.07}, "localised orbitals over the valence edge of Si₀.₅Ge₀.₅": [{"eV": -0.32, "spin": "up", "filling": 1.0, "largest_shares": {"H210": 0.1, "Ge20": 0.07, "Si1": 0.06, "H209": 0.05}}, {"eV": 0.61, "spin": "down", "filling": 0.0, "largest_shares": {"H210": 0.16, "Si1": 0.1, "Ge20": 0.08, "H209": 0.08}}]}, "end": {"iao_charges": {"H209": -0.11, "H210": -0.09, "Si1": 0.71}, "hirshfeld_spins": {"Ge20": 0.34, "Si12": 0.07, "H210": 0.07}, "localised orbitals over the valence edge of Si₀.₅Ge₀.₅": [{"eV": 0.19, "spin": "down", "filling": 0.0, "largest_shares": {"Ge20": 0.29, "H210": 0.07, "Si12": 0.07, "Si28": 0.05}}]}}, "ends_in_HSE06": {"start": [{"atom": "H209", "bonds_angstrom": {"H210": 0.748}}, {"atom": "H210", "bonds_angstrom": {"H209": 0.748}}, {"atom": "Si1", "bonds_angstrom": {"O154": 1.632, "Si10": 2.315, "Ge9": 2.368}, "bond_angles_degrees": [110.0, 111.0, 115.7]}], "end": [{"atom": "H209", "bonds_angstrom": {"Si1": 1.461}}, {"atom": "H210", "bonds_angstrom": {"Si12": 1.523}}, {"atom": "Si1", "bonds_angstrom": {"H209": 1.461, "O154": 1.636, "Si10": 2.335, "Ge9": 2.367}, "bond_angles_degrees": [106.2, 106.5, 107.7, 107.9, 114.4, 114.5]}]}, "near_atoms_in_HSE06_angstrom": {"start": {"H210": [-0.22, 0.44, -0.67], "H209": [-0.36, -0.3, -0.71], "Si12": [0.82, 1.51, 1.31], "Si2": [2.41, 0.23, 0.08], "O187": [1.9, -0.97, -0.93], "Si1": [-0.55, -2.64, 0.16], "O156": [-2.72, 0.47, -1.07], "Si17": [-0.46, 0.18, 2.8], "Ge9": [-1.88, -1.25, 1.53], "Si3": [-0.33, 3.17, 0.02], "O207": [-1.05, 0.79, -3.1], "Si139": [-2.06, 1.53, -2.08], "O160": [-1.2, 2.65, -1.29], "Si6": [-3.49, -0.11, 0.23], "Si133": [1.97, -1.23, -2.53], "O178": [0.47, -1.38, -3.13], "O175": [3.2, 1.31, -0.89], "O154": [-1.36, -3.54, -0.93], "Si142": [-0.56, -0.46, -3.97], "Si10": [0.82, -3.97, 1.48], "Ge20": [2.21, 2.87, 2.74], "O202": [2.75, -2.61, -2.84], "Si129": [-2.36, -4.09, -2.07]}, "top, those over 0.1 Å from the start": {"H210": [0.0, 0.0, 0.0], "H209": [-0.12, -1.0, -0.23], "Si12": [0.71, 1.36, 1.14], "O187": [2.01, -1.02, -1.0], "Si1": [-0.65, -2.51, 0.22], "O156": [-2.58, 0.44, -0.97], "Ge9": [-2.02, -1.28, 1.67], "O207": [-0.94, 0.72, -2.98], "Si133": [2.06, -1.26, -2.6], "O178": [0.57, -1.43, -3.19], "O154": [-1.29, -3.36, -1.01], "Ge20": [2.12, 2.82, 2.67], "O202": [2.85, -2.63, -2.92]}, "end, those over 0.1 Å from the start": {"H210": [-0.32, 0.42, -0.02], "H209": [-0.02, -1.77, -0.83], "Si12": [0.53, 1.24, 0.94], "O187": [2.02, -1.0, -1.02], "Si1": [-0.67, -2.65, 0.13], "O156": [-2.67, 0.52, -1.0], "O207": [-0.92, 0.7, -2.94], "O160": [-1.21, 2.76, -1.37], "Si133": [2.09, -1.24, -2.62], "O178": [0.61, -1.42, -3.25], "O154": [-1.59, -3.69, -0.75], "O202": [2.87, -2.62, -2.93], "Si129": [-2.42, -4.17, -2.04]}}, "run_times": ["r²SCAN relaxation in our DFT code (208 atoms): 57 s on 16 vCPUs (AMD EPYC).", "r²SCAN single point with a search for lower states in our DFT code, 5 runs (207 to 209 atoms): 113 to 334 s each on 16 vCPUs (AMD EPYC, Intel Xeon).", "sketches of the reaction's routes from a model of springs, 2 runs: 3 to 4 s each on 2 vCPUs (Intel Xeon).", "searches for saddles and their ends with a learned potential, and not DFT, 2 runs (209 atoms): 12 to 17 s each on one shared H100.", "r²SCAN single point in our DFT code, 4 runs (209 atoms): 61 to 127 s each on 16 vCPUs (AMD EPYC, Intel Xeon).", "r²SCAN relaxation of a reaction's end in our DFT code, 11 runs (207 to 209 atoms): 136 to 692 s each on 16 vCPUs (AMD EPYC, Intel Xeon).", "r²SCAN elastic band in our DFT code, 3 runs (209 atoms): 753 to 2,333 s each on 32 vCPUs (AMD EPYC, Intel Xeon).", "HSE06 relaxation in our DFT code (208 atoms): 292 s on 16 vCPUs (AMD EPYC).", "HSE06 single point with a search for lower states in our DFT code, 5 runs (207 to 209 atoms): 31 to 44 s each on one H200.", "HSE06 relaxation of a reaction's end in our DFT code, 3 runs (207 to 209 atoms): 22 to 33 s each on one H200.", "HSE06 elastic band in our DFT code (209 atoms): 164 s on one H200.", "HISS single point with a search for lower states in our DFT code, 4 runs (207 to 209 atoms): 46 to 56 s each on one H200.", "HISS single point with a search for lower states in our DFT code (208 atoms): 64 s on one H100.", "RPBE single point with a search for lower states in our DFT code, 5 runs (207 to 209 atoms): 84 to 274 s each on 16 vCPUs (AMD EPYC, Intel Xeon).", "r²SCAN+rVV10 single point with a search for lower states in our DFT code, 5 runs (207 to 209 atoms): 103 to 260 s each on 16 vCPUs (AMD EPYC).", "LC-ωPBE single point with a search for lower states in our DFT code, 5 runs (207 to 209 atoms): 62 to 97 s each on one H200.", "r²SCAN displacements of hydrogen in our DFT code, 3 runs (209 atoms): 624 to 808 s each on 16 vCPUs (AMD EPYC, Intel Xeon).", "search of the reaction's routes with the learned potential PET-MAD (209 atoms): 669 s on 16 vCPUs (AMD EPYC)."]}